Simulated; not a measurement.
{"formula": "Mg5CuZn4", "space_group": "P4/mmm", "property": "plasma frequency and Fermi velocity", "method": {"name": "r²SCAN", "program": "The DFT code and BoltzTraP2 26.3.1", "known_error": "In our tests on 28 metals, its plasma frequencies missed the measured ones by 13% in the median and were mostly too high, most of all in the magnets Fe and FeSn, at 1.7 and 2.6 times the measured."}, "notes": ["BoltzTraP2 interpolated the bands from 5166 irreducible k-points. The sums over the Fermi surface are at 300 K, without spin–orbit coupling. The plasma frequency is Drude's, unscreened. All electrons are taken to have one mean free path λ, which isn't calculated. Correlations that make electrons heavier are left out."], "structure": {"cell": {"a": 3.215, "c": 16.33}, "sites": [["Mg", "1a", 0, 0, 0], ["Mg", "2g", 0, 0, 0.2048], ["Mg", "2g", 0, 0, 0.4082], ["Cu", "1d", 0.5, 0.5, 0.5], ["Zn", "2h", 0.5, 0.5, 0.1025], ["Zn", "2h", 0.5, 0.5, 0.3078]], "relaxed_in": "r²SCAN", "starting_structure": "a calculated one from the Alexandria database"}, "values": {"plasma_frequency_eV": 7.93, "rms_fermi_velocity_1e5_m_per_s": 11.9, "resistivity_times_mean_free_path_1e-16_ohm_m2": 9.71, "lowest_plasma_frequency_eV": 7.76, "highest_plasma_frequency_eV": 8.01, "resistivity_times_mean_free_path_along_best_axis_1e-16_ohm_m2": 9.47, "resistivity_times_mean_free_path_along_worst_axis_1e-16_ohm_m2": 10.2}, "ground_state": {"method": "r²SCAN", "program": "dft", "energy_above_hull_meV_per_atom": 73, "magnetic_order": "none"}, "notes_on_the_results": {"notes": ["The plasma frequency is 8.01 eV in the ab plane and 7.76 along c, with a root mean square of 7.93. On their own k-mesh, these sums have 0.29 states per eV and atom at the Fermi level.", "The resistivity times λ is 9.47 × 10⁻¹⁶ Ω m² in the ab plane and 10.2 along c, with a harmonic mean of 9.71."]}, "run_times": {"this_property": ["r²SCAN single point with band energies (10 atoms, 288 k-points, bands at 56 k-points): 16 s on 4 vCPUs (AMD EPYC).", "r²SCAN single point with band energies, 12 runs (10 atoms, 288 k-points): from 8 s (bands at 132 k-points) to 36 s (bands at 1,965 k-points) on 16 vCPUs (AMD EPYC), summing to 3.7 min.", "BoltzTraP2, band interpolation and Boltzmann transport, 5 runs (10 atoms, 7 bands): from 12 s (132 irreducible k-points) to 50 s (1,965 irreducible k-points) on 4 vCPUs (AMD EPYC), summing to 1.8 min.", "BoltzTraP2, band interpolation and Boltzmann transport (10 atoms, 7 bands, 5,166 irreducible k-points): 2.3 min on 32 vCPUs (AMD EPYC).", "Together these used 2.4 vCPU-hours."]}}